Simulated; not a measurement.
{"formula": "Ti2O", "space_group": "P-3m1", "property": "barrier to an atom's migration", "of": {"atom": "O", "mechanism": "interstitial", "path": "the easiest"}, "method": {"name": "r²SCAN in a supercell, on paths from nudged elastic bands in the learned potential PET-MAD", "program": "The DFT code, with UPET 0.3.1 and ASE 3.30 for the paths"}, "notes": ["The barrier is the least energy, above the lowest form of one isolated interstitial, at which the hops that were found join into an endless path. The energy to make the interstitial, its binding to other defects, and zero-point motion are left out.", "The supercell has 54 atoms and repeats every 8.9 Å, with the crystal's lattice held. The interstitial is neutral, since the crystal is a metal.", "The potential's own values, the hops' lengths and the size corrections come from structures that the learned potential PET-MAD relaxed and DFT didn't. The potential was trained on r²SCAN.", "Each energy has its own size correction, for the strain between the defect and its periodic copies, which the potential finds in a cell of 324 atoms.", "Fixed settings of the search for hops, unless a run says otherwise: BFGS relaxes the defect's forms to 0.015 eV/Å or for 150 steps, whichever comes first. A band starts with 5 to 9 images between its ends, and has springs of 1 eV/Å² and the improved tangent. FIRE moves it to 0.3 eV/Å or for 25 steps, and then, with its top image climbing and looser limits for the others, to 0.04 eV/Å or for 80 steps. A band that passes a resting place is split there. A top image that hasn't settled is then moved on its own, by BFGS. A hop is given up if its ends relax to other places, if over 0.12 eV/Å is left on its top image, or if an atom jumps over 2.2 Å between images. In a larger cell BFGS relaxes each form and saddle to 0.01 eV/Å or for 110 steps, with a saddle kept from moving along its band. Any band still running 120 minutes into the search is stopped, and so is any relaxation at 180 minutes.", "Fixed settings of DFT's correction of a hop: it takes up to 10 quasi-Newton steps, which start from the potential's force constants and move no atom over 0.2 Å. They end once the next is predicted to change the energy by under 0.02 eV, or 0.06 after the last that is allowed, and that change is added. A saddle whose first forces reach 0.15 eV/Å (rms) is also tested by a step off it, if any step is left.", "The remaining notes are on the crystal's structure and ground state.", "A real form can lie above another if it is made at high pressure or temperature. DFT can also misrank two forms, as r²SCAN puts rutile above anatase, and hcp Co above bcc."], "caution": "Some of these results are doubtful; see the notes after them.", "values": {"barrier_eV": 1.76, "path_crosses_the_crystal": "in the ab plane", "hops_calculated_in_DFT": [{"between": "two like interstitial sites", "length_Å": 2.95, "direction": "along a", "saddle_above_the_lowest_form_eV": 1.76}], "neighbours_of_the_moving_atom": {"at_the_limiting_saddle": "3 Ti at 1.87 Å and 1 O at 2.39 Å", "nearest_other_atom_there": "Ti at 2.65 Å", "nearest_Ti_there_had_they_not_moved": "1.66 to 1.70 Å"}, "size_correction_in_the_barrier_eV": -0.05, "by_the_learned_potential_alone": {"barrier_eV": 2.13, "energies_along_the_limiting_hop_without_size_correction_eV": [0.0, 1.11, 2.16, 1.51, 1.07, 1.52, 2.17, 1.09, 0.0], "limiting_hop_bows_by_Å": 1.1}}, "structure": {"cell": {"a": 2.952, "c": 4.813}, "sites": [["Ti", "2d", "1/3", "2/3", 0.2688], ["O", "1a", 0, 0, 0]], "relaxed_in": "r²SCAN", "starting_structure": "a calculated one from the Materials Project"}, "ground_state": {"method": "r²SCAN", "program": "dft", "energy_above_hull_meV_per_atom": 6, "magnetic_order": "none"}, "notes_on_the_results": {"notes": ["As the potential relaxes it, without DFT, the interstitial is at (0.00, 0.00, 0.50), with 6 Ti at 2.05 Å and 2 O at 2.50 Å.", "In the potential, and before any correction for the cell's size, the limiting hop has a resting place on the way, 1.10 eV below the saddle.", "On the potential's interstitial and saddle, r²SCAN found forces of 0.18 eV/Å (rms). Relaxing them in r²SCAN moved atoms by up to 0.09 Å. That took 1 step for the interstitial and 1 step for the saddle.", "No barrier is given for all three directions, since the search in the learned potential failed to reach the saddle of a hop that may decide the barrier, and a second search, in PET-OMat, gave no sound path either.", "In the supercell the potential has 2.17 eV for the saddle that limits its own easiest path, and on the same structures, with no atom moved, a second potential, PET-OMat, has 2.07 eV.", "The search follows a limited number of forms and hops, and can miss a lower path. Of 3 candidate hops, 1 was followed to a saddle.", "The remaining notes are on the crystal's structure and ground state.", "The crystal lies 6 meV per atom above another structure of this formula, one built by analogy with a form of Ti₆O₂N, in space group Pnnm."]}, "run_times": {"this_property": ["The learned potential PET-MAD, relaxations and nudged elastic bands for an interstitial's hops (55 atoms, at least 1 path, minima and saddles relaxed again with 325 atoms): 44 min on 16 vCPUs (AMD EPYC).", "The learned potential PET-MAD, finite-difference Hessian to precondition DFT's steps, 2 runs (55 atoms): 45 to 47 s each on 4 vCPUs (AMD EPYC).", "r²SCAN single point, 5 runs (55 atoms, 5×5×5 k-mesh): 23 s to 2.4 min each on 16 vCPUs (AMD EPYC), summing to 6.3 min.", "Together these used 13 vCPU-hours."]}}